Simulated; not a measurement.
{"formula": "BaLaAgS3", "space_group": "C2/m", "property": "orbital make-up of the electronic states", "method": {"name": "r²SCAN+rVV10, with Löwdin's projections of the states", "program": "our DFT code", "known_error": "In our tests on 61 crystals, our DFT code and VASP agreed within 0.05 eV on a centre and 1 point on a share nine times in ten, but another choice of orbitals often changes a share by 10 to 60% of itself, and typically moves a centre by 0.1 eV, or by 0.3 for an early metal's d and 0.7 for a metal's p."}, "notes": ["Our DFT code projects the states on free atoms' orbitals, made orthogonal by Löwdin's method, and our own script averages over energy, so counts and shares are approximate.", "A shell's centre is the mean energy of the middle 80% of its filled states, over all its element's atoms, and its marks are the means around their 10% and 90% points. Its count includes its share of the bonds, so a formally empty shell has one too.", "Energies are from the valence-band top, and states are counted down to −12 eV, or −17 for Ba 5p, La 5d and S 3p. A shell may have gaps between its marks, so its centre is a mean and needn't be a level. Weight in a distant band can pull a mark far out, and the centre too.", "The shares of the highest filled and the lowest empty state are means over any states that are degenerate with them. Those within 0.3 eV can differ, since a flatter band nearby can outweigh that state.", "The rest of the states lies in shells that aren't named, such as most elements' outer s, or in no orbital, as between the atoms. Most metals' empty p shells aren't projected on, so their neighbours' counts and shares take in part of that weight.", "The empty d shell of Ba is projected on for the shares, and not for the counts.", "The d shells of Ba and La are wide enough to take in part of the neighbours' states, so their weight in the filled states can be too high.", "The f shell of La is empty in the free atom, so its count is mixed in from other states, and its weight in the filled states depends much on the projection.", "These states are calculated without spin–orbit coupling, which would split Ba 5p.", "The remaining notes are on the crystal's structure and ground state.", "r²SCAN+rVV10 puts Cu's and Ag's filled d levels too high, so such a compound's gap is typically 0.6 to 1.1 eV too narrow, and can close."], "caution": "The crystal's structure or ground state is in some doubt; see the notes after the results.", "structure": {"cell": {"a": 18.021, "b": 4.197, "c": 8.59, "beta": 103.97}, "sites": [["Ag", "4i", 0.0199, 0, 0.7086], ["Ba", "4i", 0.3678, 0, 0.9305], ["La", "4i", 0.3367, 0, 0.4135], ["S", "2a", 0, 0, 0], ["S", "2d", 0, 0.5, 0.5], ["S", "4i", 0.1717, 0, 0.3603], ["S", "4i", 0.1756, 0, 0.8189]], "relaxed_in": "r²SCAN+rVV10", "starting_structure": "a calculated one from the Open Quantum Materials Database"}, "values": {"filled_shells": {"Ag 4d": {"electrons_per_atom": 9.9, "centre_eV": -3.12, "lower_mark_eV": -4.0, "upper_mark_eV": -1.4}, "Ba 5p": {"electrons_per_atom": 6.0, "centre_eV": -12.21, "lower_mark_eV": -12.9, "upper_mark_eV": -11.0}, "La 5d": {"electrons_per_atom": 1.8, "centre_eV": null, "lower_mark_eV": null, "upper_mark_eV": -1.5}, "La 4f": {"electrons_per_atom": 0.2, "centre_eV": -1.52, "lower_mark_eV": -4.1, "upper_mark_eV": -0.6}, "S 3p": {"electrons_per_atom": 5.0, "centre_eV": -2.05, "lower_mark_eV": -3.8, "upper_mark_eV": -0.7}}, "shares_within_0.3_eV_of_the_valence_band_top_percent": {"S 3p": 64, "Ag 4d": 24, "La 5d": 3, "Ba 5d": 2, "La 4f": 1, "the rest": 5}, "shares_within_0.3_eV_of_the_conduction_band_bottom_percent": {"La 5d": 39, "Ba 5d": 36, "S 3p": 6, "La 4f": 2, "Ag 4d": 1, "the rest": 16}, "shares_of_the_highest_filled_state_percent": {"S 3p": 63, "Ag 4d": 28, "Ba 5d": 3, "La 5d": 3, "La 4f": 1, "the rest": 1}, "shares_of_the_lowest_empty_state_percent": {"La 5d": 47, "Ba 5d": 41, "S 3p": 3, "Ag 4d": 1, "the rest": 8}}, "ground_state": {"method": "r²SCAN+rVV10", "program": "our DFT code", "energy_above_hull_meV_per_atom": 37, "magnetic_order": "none"}, "notes_on_the_results": {"notes": ["Part of La 5d lies far down, among the s bands, which pull its lower mark down to −11.9 eV, and can pull its centre too, which comes out at −3.61 eV, so neither is given as a value.", "The highest energy at which Ba 5p holds most of the states is −11.96 eV, with no empty range between that and the next filled states.", "The remaining notes are on the crystal's structure and ground state.", "The crystal lies 37 meV per atom above another structure of this formula, one from OQMD in space group Pnma."]}, "run_times": {"this_property": ["Our DFT code, r²SCAN+rVV10 single point with density of states, 2 runs (12 atoms, 108 k-points, 1,372-point k-mesh for the density of states): 51 to 59 s each on 16 vCPUs (AMD EPYC).", "Of these, the runs added for the analysis of the shells (methods run: r²SCAN+rVV10) used 16 vCPU-minutes.", "Of these, the runs added for the analysis of the band edges (methods run: r²SCAN+rVV10) used 14 vCPU-minutes.", "A calculation may also rest on runs that weren't added for it."]}}